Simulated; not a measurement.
{"formula": "LaPt2GeSi", "space_group": "P4/nmm", "property": "relaxed structure and formation energy", "method": {"name": "r²SCAN", "program": "our DFT code", "known_error": "On alloys and other crystals with few anions or none in our tests, it missed measured formation enthalpies by 0.05 eV per atom and volumes by 1.5% on average. Its competing phases and elements may have used any of our builds. Put on one zero, their energies agreed within 0.13 meV per atom in nine of ten, but about one magnetic run in fifty ended in another state."}, "notes": ["A learned potential took the relaxation's first steps, and DFT finished it. No distortion of lower symmetry was looked for, except any that an order of spins or orbitals brings, so the crystal may be unstable against one.", "The values with spin–orbit coupling rest on a further run, with no atom moved. All the others leave it out. In our tests on six compounds, our DFT code and VASP differed by 0.01 eV per atom on average in the coupling's effect on the formation energy.", "The hull is built from a list of measured and predicted phases of these elements, in the same method. Most of those were relaxed by a learned potential and then loosely by DFT, which in a few left the potential's cell as it was.", "In our tests the cohesive energies of 22 transition metals missed by 0.4 eV per atom on average, and a compound carries its elements' errors in proportion.", "The states at the Fermi level are averaged over about 0.1 eV.", "A label such as Pt1 counts that element's sites, in the structure's order.", "The formation energy is relative to double hcp La, fcc Pt, diamond Ge and diamond Si.", "Our list of phases has no other structure of this formula, so none was compared."], "structure": {"origin_choice": 2, "cell": {"a": 4.361, "c": 9.918}, "sites": [["La", "2c", 0.25, 0.25, 0.2536], ["Pt", "2a", 0.75, 0.25, 0], ["Pt", "2c", 0.25, 0.25, 0.6331], ["Ge", "2b", 0.75, 0.25, 0.5], ["Si", "2c", 0.25, 0.25, 0.8765]], "relaxed_in": "r²SCAN", "before_relaxation": {"source": "a calculated one from the Open Quantum Materials Database", "space_group": "P4/nmm", "origin_choice": 2, "cell": {"a": 4.373, "c": 10.008}, "sites": [["La", "2c", 0.25, 0.25, 0.2518], ["Pt", "2a", 0.75, 0.25, 0], ["Pt", "2c", 0.25, 0.25, 0.6356], ["Ge", "2b", 0.75, 0.25, 0.5], ["Si", "2c", 0.25, 0.25, 0.8767]]}}, "values": {"formation_energy_eV_per_atom": -1.117, "energy_above_hull_meV_per_atom": 0, "cohesive_energy_eV_per_atom": 5.89, "band_gap_eV": 0.0, "states_at_fermi_level_per_eV_per_atom": 0.51, "unenhanced_sommerfeld_coefficient_mJ_per_K2_per_mol_of_atoms": 1.21, "density_g_per_cm3": 11.09, "volume_Å3_per_atom": 18.86, "magnetic_order": "none", "formation_energy_with_spin_orbit_eV_per_atom": -1.103, "band_gap_with_spin_orbit_eV": 0.0, "states_at_fermi_level_with_spin_orbit_per_eV_per_atom": 0.51, "dimensions_of_bonding": 3, "is_polar": false, "nearest_neighbours_Å": {"Pt–Si": 2.41, "Pt–Ge": 2.55, "La–Ge": 3.28}, "neighbours": {"La": "4 Ge at 3.28 Å, 8 Pt (4 at 3.28 and 4 at 3.33 Å) and 4 Si at 3.34 Å [1 more Si at 3.74 Å]", "Pt1": "4 Si at 2.50 Å, 4 Pt at 3.08 Å and 4 La at 3.33 Å", "Pt2": "1 Si at 2.41 Å, 4 Ge at 2.55 Å and 4 La at 3.28 Å", "Ge": "4 Pt at 2.55 Å, 4 Ge at 3.08 Å and 4 La at 3.28 Å", "Si": "5 Pt (1 at 2.41 and 4 at 2.50 Å) and 4 La at 3.34 Å [1 more La at 3.74 Å]"}, "shortest_distances_of_other_pairs_Å": {"Si–Si": 3.94}, "lowest_mixture_of_other_formulas": [{"formula": "LaPt2Ge2", "space_group": "P2_1/c", "share_of_atoms": 0.5, "formation_energy_eV_per_atom": -1.045, "structure_is_from": "the Materials Project"}, {"formula": "LaPt2Si2", "space_group": "P4/nmm", "share_of_atoms": 0.5, "formation_energy_eV_per_atom": -1.189, "structure_is_from": "the Materials Project"}], "energy_above_that_mixture_meV_per_atom": -1}, "notes_on_the_results": {"notes": ["The relaxed crystal is itself among the listed phases, one from OQMD.", "No lower state came from starting with parallel or opposed spins."]}, "run_times": {"relaxation_and_ground_state": ["The learned potential PET-MAD, first guess at the structure, which DFT may not use (10 atoms): 14 s on 4 vCPUs (AMD EPYC).", "Our DFT code, r²SCAN single point, 9 runs (10 atoms): from 9 s (196 k-points, light settings) to 22 s (486 k-points) on 4 vCPUs (AMD EPYC), summing to 2.0 min.", "Our DFT code, r²SCAN single point, 3 runs (20 atoms, spin-polarised, light settings): from 12 s (98 k-points) to 18 s (96 k-points) on 16 vCPUs (AMD EPYC), summing to 42 s.", "Our DFT code, r²SCAN relaxation (10 atoms, 196 k-points, 5 steps): 20 s on 4 vCPUs (AMD EPYC).", "Our DFT code, r²SCAN single point with band energies (10 atoms, 256 k-points, bands at 126 k-points): 12 s on 16 vCPUs (AMD EPYC).", "Our DFT code, r²SCAN single point with density of states (10 atoms, 147 k-points, 1,176-point k-mesh for the density of states): 12 s on 4 vCPUs (AMD EPYC).", "Our DFT code, r²SCAN+SOC single point with density of states (10 atoms, 147 k-points, 1,176-point k-mesh for the density of states): 27 s on 16 vCPUs (AMD EPYC).", "Together these used 33 vCPU-minutes."]}}